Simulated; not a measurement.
{"formula": "C14H8CuN6O2", "space_group": "P-1", "property": "relaxed structure and formation energy", "method": {"name": "r²SCAN+rVV10", "program": "dft", "known_error": "On molecular and organic crystals with hydrogen in our tests, none with a Hubbard U, it put 14 formation energies 0.1 eV per atom below their measured enthalpies, and made volumes 5% too small, on average. Its competing phases and elements may have used any of our builds. Put on one zero, their energies agreed within 0.13 meV per atom in nine of ten, but about one magnetic run in fifty ended in another state."}, "notes": ["The hull is built from a list of measured and predicted phases of these elements, in the same method. Most of those were relaxed by a learned potential and then loosely by DFT, which in a few left the potential's cell as it was.", "In our tests the cohesive energies of 22 transition metals missed by 0.4 eV per atom on average, and a compound carries its elements' errors in proportion.", "The formation energy leaves out zero-point energy, which matters with so much hydrogen.", "The cohesive energy is relative to free atoms, and not to free molecules.", "An organic compound can lie far above the hull and still keep, since its bonds change only over high barriers.", "The groups are judged by their atoms' distances, and leave out bonds to metals.", "A label such as C1 counts that element's sites, in the structure's order.", "The formation energy is relative to fcc Cu, graphite, O₂ molecules, N₂ molecules and H₂ molecules.", "Our list of phases has no other structure of this formula, so none was compared.", "Without a U, the gap in r²SCAN+rVV10 of a compound with moments on an open d shell can be several times too narrow.", "r²SCAN+rVV10 can choose the wrong magnetic order, or give one to a crystal that really has none."], "caution": "Some of these results are doubtful; see the notes after them.", "values": {"formation_energy_eV_per_atom": 0.086, "energy_above_hull_meV_per_atom": 386, "cohesive_energy_eV_per_atom": 5.24, "band_gap_eV": 1.12, "gap_is_direct": true, "least_direct_gap_eV": 1.12, "density_g_per_cm3": 1.9, "volume_Å3_per_atom": 10.06, "magnetic_order": "ferromagnetic", "kind_of_order_is_decided_in_this_method": false, "net_moment_μB_per_formula_unit": 1.0, "covalent_groups_of_non_metals_per_formula_unit": {"C7H4N3O": 2}, "dimensions_of_bonding": 0, "is_polar": false, "nearest_neighbours_Å": {"C–H": 1.08, "C–N": 1.16, "O–N": 1.27, "Cu–N": 2.0}, "neighbours": {"Cu": "4 N (2 at 2.00 and 2 at 2.01 Å) and 2 O at 2.60 Å [CuN₄ square, angles 81 to 99°; 2 more O at 2.95 Å]", "C1, C3 and C5": "1 H at 1.08 Å and 2 C at 1.38 to 1.39 Å (C–C–C 119°)", "C2 and C6": "1 N at 1.33 to 1.35 Å and 2 C at 1.39 to 1.45 Å", "C4": "1 H at 1.08 Å, 1 N at 1.34 Å and 1 C at 1.38 Å (N–C–C 122°)", "C7": "1 N at 1.16 Å and 1 C at 1.41 Å (N–C–C 177°)", "O": "1 N at 1.27 Å and 1 Cu at 2.60 Å (N–O–Cu 105°)", "N1": "2 C at 1.34 and 1.35 Å (119° apart) and 1 Cu at 2.00 Å", "N2": "1 O at 1.27 Å, 1 C at 1.33 Å (O–N–C 121°) and 1 Cu at 2.01 Å", "N3": "1 C at 1.16 Å", "H1, H2, H3 and H4": "1 C at 1.08 Å"}, "shortest_distances_of_other_pairs_Å": {"Cu–C": 2.79}, "lowest_mixture_of_other_formulas": [{"formula": "C", "share_of_atoms": 0.387}, {"formula": "NH4CH2O2N", "space_group": "Ibam", "share_of_atoms": 0.355, "formation_energy_eV_per_atom": -0.731, "structure_is_from": "the Materials Project"}, {"formula": "C3H6N6", "space_group": "P2_1/c", "share_of_atoms": 0.161, "formation_energy_eV_per_atom": -0.23}, {"formula": "N2", "space_group": "P4_2/mnm", "share_of_atoms": 0.065, "formation_energy_eV_per_atom": -0.047, "structure_is_from": "the Materials Project"}, {"formula": "Cu", "share_of_atoms": 0.032}], "energy_above_that_mixture_meV_per_atom": 386}, "measured": ["Measured at 100 K: a = 4.172 Å, b = 6.963 Å, c = 11.361 Å, α = 91.37°, β = 91.03° and γ = 100.72° (Inorganic Chemistry, 2011; COD 4324657). The relaxed volume is 3.8% smaller. In the measured cell, the relaxed fractional coordinates put every atom but H within 0.15 Å of its measured place, and every H within 0.33 Å. A measured place of H is often rough, above all where it was found with X-rays, which hardly see H and put it too near the atom that it is bonded to.", "Measured: volume 10.46 Å³/atom (100 K, diffraction)."], "structure": {"cell": {"a": 4.139, "b": 6.821, "c": 11.283, "alpha": 89.35, "beta": 91.1, "gamma": 101.81}, "sites": [["Cu", "1a", 0, 0, 0], ["C", "2i", 0.0158, 0.2229, 0.6554], ["C", "2i", 0.0606, 0.127, 0.7623], ["C", "2i", 0.1288, 0.6111, 0.3429], ["C", "2i", 0.1717, 0.648, 0.1328], ["C", "2i", 0.2189, 0.5431, 0.2353], ["C", "2i", 0.2302, 0.9612, 0.7726], ["C", "2i", 0.3583, 0.8771, 0.6746], ["O", "2i", 0.4765, 0.7807, 0.9019], ["N", "2i", 0.0385, 0.8109, 0.1337], ["N", "2i", 0.2828, 0.8992, 0.8821], ["N", "2i", 0.4599, 0.7998, 0.5967], ["H", "2i", 0.0953, 0.1678, 0.5735], ["H", "2i", 0.1748, 0.536, 0.4246], ["H", "2i", 0.2512, 0.6067, 0.0474], ["H", "2i", 0.331, 0.4137, 0.2296]], "relaxed_in": "r²SCAN+rVV10", "before_relaxation": {"source": "a measured one from the Crystallography Open Database", "space_group": "P-1", "cell": {"a": 4.172, "b": 6.963, "c": 11.361, "alpha": 91.37, "beta": 91.03, "gamma": 100.72}, "sites": [["Cu", "1a", 0, 0, 0], ["C", "2i", 0.0339, 0.2134, 0.6593], ["C", "2i", 0.0689, 0.1191, 0.7648], ["C", "2i", 0.107, 0.6216, 0.3374], ["C", "2i", 0.1734, 0.6581, 0.1313], ["C", "2i", 0.2094, 0.555, 0.2323], ["C", "2i", 0.2364, 0.9549, 0.7751], ["C", "2i", 0.3733, 0.8693, 0.6755], ["O", "2i", 0.4815, 0.7767, 0.9013], ["N", "2i", 0.04, 0.8193, 0.1323], ["N", "2i", 0.2844, 0.8962, 0.8827], ["N", "2i", 0.4777, 0.7948, 0.5971], ["H", "2i", 0.1035, 0.1665, 0.5887], ["H", "2i", 0.1322, 0.5558, 0.4062], ["H", "2i", 0.2444, 0.6137, 0.0603], ["H", "2i", 0.3011, 0.4431, 0.229]]}}, "notes_on_the_results": {"notes": ["DFT reaches this structure both by itself and after a learned potential has taken the relaxation's first steps. No distortion of lower symmetry was looked for, except any that an order of spins or orbitals brings, so the crystal may be unstable against one.", "Another state ties with parallel spins, which are shown by convention.", "The lowest orders that were compared lie within 1 meV per magnetic atom of each other, so in this method the crystal would order only below about 10 K, if at all, unless other pairs of spins couple more strongly.", "The strongest bonds, judged by their lengths, form separate CuC₁₄O₂N₆H₈ groups, and the shortest contact between those is H–H at 2.24 Å. Between atoms other than H it is Cu–O at 2.60 Å.", "The magnetic order is undecided, since the lowest states are too close to rank with confidence.", "The gap depends on the order: in r²SCAN+rVV10 and on the same k-points, another state, with opposed spins and no net moment, has a gap that is 0.07 eV wider.", "The band gap is direct, at the zone-boundary point k = (0, 0.5, 0.5). Both edges of the gap belong to the majority spin. The valence bands are as high at the zone-boundary point k = (0, 0.5, 0), to within 0.01 eV. Here k is in the reciprocal axes of the conventional cell."]}, "run_times": {"relaxation_and_ground_state": ["The learned potential PET-MAD, first guess at the structure, which DFT may not use (31 atoms): 18 s on 4 vCPUs (Intel Xeon).", "r²SCAN+rVV10 single point, 15 runs: from 6 s (31 atoms, 24 k-points, light settings) to 11 s (62 atoms, 12 k-points, spin-polarised, light settings) on 16 vCPUs (AMD EPYC), summing to 2.2 min.", "r²SCAN+rVV10 relaxation, 6 runs (spin-polarised): from 11 s (31 atoms, 30 k-points, 2 steps) to 56 s (62 atoms, 72 k-points, 2 steps) on 16 vCPUs (AMD EPYC), summing to 2.8 min.", "r²SCAN+rVV10 single point with band energies, 3 runs (31 atoms, 144 k-points, spin-polarised): from 28 s (bands at 15 k-points) to 43 s (bands at 129 k-points) on 16 vCPUs (AMD EPYC), summing to 1.8 min.", "Together these used 1.8 vCPU-hours."]}}